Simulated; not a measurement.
{"fragment": "Al(CH3CH(CH2)CH3)3", "formula": "AlC12H27", "covered_by": "Ru*, 36 in the cell, or 22.3 a nm²", "abbreviations": {"CH3CH(CH2)CH3": "isobutyl, C4H9"}, "face": "RuAl(100)", "about": "Part of a network of reactions for the thermal atomic layer deposition of RuAl on itself. The slab was cut from the crystal at rev-vdW-DF2's lattice (a = 2.993 Å), and is 8.8 Å thick, with its lowest 57% of atoms held and Al outermost. In rev-vdW-DF2 it had the lowest surface energy of 8 endings of 5 low-index faces that aren't polar, each in its smallest cell, at chemical potentials midway between those of the film's equilibria with its two neighbouring solids. In rev-vdW-DF2's tests of this slab with Cl, CO and an adatom, a finer k-mesh than the energies' moved an energy of adsorption by up to 0.02 eV (0.9%), a wider cell (where the site was the same) by 0.02 eV (0.9%), and more held layers by 0.02 eV (1.2%), where the percentages are of those energies' mean size.", "method": "Plane-wave PAW DFT in our DFT code. rev-vdW-DF2 made the structures and vibrations, from starts that learned potentials proposed, and r²SCAN+rVV10, optB88-vdW and RPBE are single points on those structures. optB88-vdW is close kin to rev-vdW-DF2, so their agreement shows little. RPBE has no dispersion, so it binds large fragments too weakly, to the slab and to each other. A star marks what is adsorbed. Energies are electronic, with no zero-point energy unless they say so. PET-MAD ran with D3 dispersion. The slab is Al72Ru54, with its lowest 72 atoms held, in a cell of 1.61 nm² by 30 Å, with a dipole correction. Its k-mesh is 2×2 shifted for structures and 3×3 for energies, which are extrapolated from a Gaussian smearing of 0.2 eV. Each energy had a search for lower electronic states. rev-vdW-DF2's also tested for a magnet, and the other methods have spin only where it found one. In a bond or a structure the slab's atoms are marked (s) and the layer's (l), and z is from the slab's highest atom under the layer alone. Atoms count as bonded within 1.22 times the sum of their covalent radii plus 0.1 Å, and hollows of different stacking aren't told apart. Wavenumbers are with the slab held still, so by the reduced mass the stretch of a bond to one of its atoms is too low, by up to about half where that atom is much the lighter. The layer is held still too, so the stretch of a heavy atom's bond to one of its light atoms can be several times too low. The layer serves as the surface. Its atoms stay near their places in the lowest arrangement found in which all touch the slab, and none of the slab's moves by over about 1.8 Å. Each energy is taken against that layer alone. Whatever the equation names is added to the whole layer. Whether such a layer would form, or last at a process's temperature, isn't tested here.", "the_layer_alone_in_rev-vdW-DF2": {"copies_by_their_bonds": {"Ru to 4 Al and 1 Ru": 18, "Ru to 1 Al": 10, "no bond to the slab": 8}, "contacts_of_bonding_length_between_copies": {"Ru–Ru": 124}}, "known_errors": ["Against 9 binding energies of H, O and small molecules on Ru, Rh and Ir, derived from measurements, the mean absolute error was 0.33 eV (29% of the mean size) in rev-vdW-DF2, 0.49 (43%) in r²SCAN+rVV10, 0.33 (29%) in optB88-vdW and 0.29 (25%) in RPBE. In rev-vdW-DF2, all of them were too strong. RPBE's error is mostly that of NH₃ and two alkanes, which it binds too weakly or not at all. In rev-vdW-DF2, 7 differences between them of over 0.2 eV (0.61 on average) were 25% off, and 100% had the right sign. So rev-vdW-DF2 missed our pass mark (0.2 eV and 25%, with differences under 50% off and 85% right in sign). Trends between faces are barely tested. No measured case had a halogen, a precursor or a large ligand, or was on Mo or a compound.", "In all 26 whole reactions that were checked against tabulated enthalpies (of metal halides, carbonyls and RuO₄), all four methods put the way from the gaseous precursor to the film too far uphill, by a mean 1.6 to 1.9 eV a molecule (47% to 57% of the mean size). Their spread doesn't show this error, and how it's shared among the steps is unknown.", "That check is of clean faces. Among spectators only two values were checked, water's binding among O on Ru and CO's barrier to burning among O on Rh (with 0.44 of a layer, against the measured 0.5), and the mean absolute error was 0.18 eV (20% of the mean size) in rev-vdW-DF2, 0.33 (37%) in r²SCAN+rVV10, 0.18 (21%) in optB88-vdW and 0.27 (30%) in RPBE. These are too few for a pass.", "A lower arrangement may exist. A fragment that is no step's reactant has seldom had such a start.", "Of 161 random states and tops on covered faces, a search twice as long from another seed found one lower by over 0.1 eV for 29 (18%), by 1.12 eV at most, and only a higher one for 25. It found one for 1 of the 2 that had none.", "In 14 random cases with no spin in the narrower cells, VASP's r²SCAN+rVV10 gave the saddles' heights over their two ends within 0.008 eV of this program's on average (1.0% of their mean size), and 0.04 eV at worst."], "search": "The learned potential PET-MAD relaxed 112 starts, and then 96 changes to the lowest. The starts brought the free molecule down onto the layer, and as that could bond its centre to the surface, 72 more were docked. Another learned potential relaxed the lowest again, with more starts. DFT relaxed 4 of the proposed structures.", "reaction": "Al(CH3CH(CH2)CH3)3(g) → Al(CH3CH(CH2)CH3)3*", "its_energy_eV": {"covered": {"rev-vdW-DF2": -4.16, "r²SCAN+rVV10": -4.34, "optB88-vdW": -4.05, "RPBE": -1.44, "range": "2.90 eV, 83% of their mean size (0.29 eV without RPBE)", "signs": "agree"}, "clean": {"rev-vdW-DF2": -1.69, "r²SCAN+rVV10": -1.83, "optB88-vdW": -1.78, "RPBE": 0.21}}, "rise_from_the_clean_face_eV": {"rev-vdW-DF2": -2.47, "r²SCAN+rVV10": -2.52, "optB88-vdW": -2.28, "RPBE": -1.64, "range": "0.88 eV, 40% of their mean size (0.24 eV without RPBE)", "signs": "agree"}, "in_rev-vdW-DF2": {"bonded": "Al to 4 Ru; C to 1 Ru (×3); H to 1 Ru (×2)", "bonded_on_the_clean_face": "Al to 4 Al and 1 Ru; C to 1 Al (×2); H to 1 Al", "bonds_to_the_slab_Å": {"Al1–Ru(l)": [2.59, 2.6, 2.6, 2.69], "C2–Ru(l)": [2.19], "C11–Ru(l)": [2.43], "H12–Ru(l)": [1.91], "C28–Ru(l)": [2.16], "H39–Ru(l)": [1.93]}, "own_bonds_Å": {"Al1–C2": 2.38, "C2–C5": 1.53, "C5–C7": 1.54, "C5–C11": 1.53, "C11–H12": 1.16, "Al1–C15": 2.0, "C15–C18": 1.55, "C18–H19": 1.15, "C18–C20": 1.53, "C18–C24": 1.53, "C28–C31": 1.54, "C31–C33": 1.54, "C31–C37": 1.53, "C37–H39": 1.15}, "bader_charge_e": 0.58, "bader_charges_e": {"Al1": 1.95, "C2": -0.38, "C5": 0.09, "C7": 0.02, "C11": -0.09, "C15": -0.64, "C18": 0.06, "C20": 0.02, "C24": 0.02, "C28": -0.29, "C31": 0.08, "C33": 0.02, "C37": -0.06}, "work_function_eV": {"the_layer_alone": 5.03, "with_it": 4.15}, "moment_of_the_cell_μB": {"the_layer_alone": 4.89, "with_it": 0.59}, "wavenumbers_cm-1": "50 54 61 66 71 88 94 100 105 109 120 137 156 177 189 195 217 221 236 241 245 266 271 276 357 361 371 377 391 417 437 466 466 522 526 577 586 605 641 791 801 810 847 849 880 922 925 929 930 943 946 968 978 988 1029 1046 1049 1106 1118 1120 1135 1140 1152 1161 1184 1194 1243 1247 1250 1274 1277 1283 1311 1313 1341 1352 1356 1359 1367 1370 1384 1390 1391 1422 1427 1437 1440 1440 1443 1444 1446 1520 1535 2295 2363 2424 2820 2842 2863 2871 2889 2896 2906 2914 2918 2923 2924 2928 2931 2959 2981 2981 2985 2985 2987 2993 2995 2996 2998 3003", "sum_of_the_atoms_moments_without_their_signs_μB": {"about": "Some moments are opposed, so a change in the cell's moment may be one of their order.", "the_layer_alone": 4.9, "with_it": 2.7}, "structure_Å": "Al1 0.00 0.00 4.87; C2 -0.17 2.31 5.40; H3 0.38 3.27 5.28; H4 0.50 1.74 6.09; C5 -1.48 2.55 6.16; H6 -2.07 1.62 6.16; C7 -1.18 2.93 7.62; H8 -2.12 3.09 8.19; H9 -0.61 2.14 8.12; H10 -0.59 3.86 7.67; C11 -2.34 3.63 5.50; H12 -2.96 3.13 4.66; H13 -1.73 4.52 5.22; H14 -3.14 4.01 6.16; C15 -0.46 -0.99 6.54; H16 0.10 -0.74 7.46; H17 -1.52 -0.77 6.76; C18 -0.30 -2.49 6.20; H19 -0.30 -2.61 5.06; C20 1.03 -3.06 6.67; H21 1.89 -2.48 6.28; H22 1.08 -3.05 7.77; H23 1.16 -4.10 6.33; C24 -1.48 -3.34 6.65; H25 -2.42 -2.97 6.22; H26 -1.58 -3.30 7.75; H27 -1.36 -4.39 6.35; C28 2.58 0.27 5.34; H29 3.35 -0.52 5.28; H30 1.86 -0.13 6.08; C31 3.17 1.58 5.91; H32 2.58 2.43 5.54; C33 3.12 1.59 7.44; H34 2.08 1.53 7.81; H35 3.56 2.52 7.84; H36 3.68 0.74 7.86; C37 4.61 1.78 5.44; H38 5.31 1.13 6.00; H39 4.82 1.35 4.40; H40 4.96 2.81 5.55; Ru(l) 0.28 -1.90 3.12; Ru(l) -0.08 2.01 3.23; Ru(l) -1.83 -0.11 3.05; Ru(l) 2.12 0.22 3.23; Ru(l) -2.24 3.95 3.09; Ru(l) 4.07 2.47 3.02"}, "doubts": ["Some of these results are doubtful; see the notes after them."], "notes_on_the_results": {"doubts": ["Al(CH3CH(CH2)CH3)3* has a moment in r²SCAN+rVV10 that differs from rev-vdW-DF2's by over 2 μB, so that energy may include the slab's own magnetism.", "In rev-vdW-DF2 3 of 4 starts of Al(CH3CH(CH2)CH3)3* didn't stay as they were. The lowest of those became Al(CH3CH(CH2)CH3)2* + CH3CH(CH2)CH3*, 0.04 eV above the given state, which may be short-lived.", "On PET-MAD 28 of 112 starts of Al(CH3CH(CH2)CH3)3* broke up, so it may split as it lands. Its state is only the lowest that stayed whole.", "The layer alone has a moment in r²SCAN+rVV10 and RPBE that differs from rev-vdW-DF2's by over 2 μB, so that energy may include the slab's own magnetism."]}, "run_times": ["a search for a fragment's layers with the learned potential PET-MAD (164 atoms): 3,886 s on 16 vCPUs (AMD EPYC).", "anneals by molecular dynamics, and relaxations with a learned potential, and not DFT (162 atoms): 92 s on one shared H100.", "relaxations with a learned potential, and not DFT, 2 runs (162 to 202 atoms): 1 to 101 s each on one shared H100.", "rev-vdW-DF2 relaxation of a slab in our DFT code, 7 runs (162 to 202 atoms): 983 to 5,638 s each on 16 vCPUs (AMD EPYC, Intel Xeon).", "rev-vdW-DF2 single point on a slab in our DFT code, with a search for lower electronic states, 3 runs (162 to 202 atoms): 1,196 to 6,547 s each on 32 vCPUs (AMD EPYC, Intel Xeon).", "a search for a fragment's poses with the learned potential PET-MAD (202 atoms): 6,008 s on 16 vCPUs (Intel Xeon).", "r²SCAN+rVV10 single point on a slab in our DFT code, with a search for lower electronic states, 2 runs (162 to 202 atoms): 793 to 4,786 s each on 32 vCPUs (AMD EPYC).", "optB88-vdW single point on a slab in our DFT code, with a search for lower electronic states, 2 runs (162 to 202 atoms): 394 to 430 s each on 32 vCPUs (AMD EPYC).", "RPBE single point on a slab in our DFT code, with a search for lower electronic states, 2 runs (162 to 202 atoms): 288 to 3,369 s each on 32 vCPUs (AMD EPYC).", "rev-vdW-DF2 single point on a slab in our DFT code, with a search for lower electronic states (162 atoms): 804 s on 16 vCPUs (Intel Xeon).", "rev-vdW-DF2 force constants of an adsorbate by finite differences in our DFT code, 7 runs (202 atoms): 2,902 to 8,039 s each on 16 vCPUs (AMD EPYC, Intel Xeon)."]}